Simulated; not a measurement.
{"formula": "Ba4Pt2Au5", "space_group": "P2/m", "property": "plasma frequency and Fermi velocity", "method": {"name": "r²SCAN", "program": "The DFT code and BoltzTraP2 26.3.1", "known_error": "In our tests on 28 metals, its plasma frequencies missed the measured ones by 13% in the median and were mostly too high, most of all in the magnets Fe and FeSn, at 1.7 and 2.6 times the measured."}, "notes": ["BoltzTraP2 interpolated the bands from 3718 irreducible k-points. The sums over the Fermi surface are at 300 K, without spin–orbit coupling. The plasma frequency is Drude's, unscreened. All electrons are taken to have one mean free path λ, which isn't calculated. Correlations that make electrons heavier are left out."], "structure": {"cell": {"a": 7.705, "b": 4.381, "c": 9.397, "beta": 93.62}, "sites": [["Ba", "2m", 0.247, 0, 0.3859], ["Ba", "2m", 0.2852, 0, 0.8576], ["Pt", "2n", 0.4506, 0.5, 0.6324], ["Au", "1b", 0, 0.5, 0], ["Au", "2n", 0.0927, 0.5, 0.6326], ["Au", "2n", 0.3314, 0.5, 0.1301]], "relaxed_in": "r²SCAN", "starting_structure": "a calculated one from the Alexandria database"}, "values": {"plasma_frequency_eV": 2.71, "rms_fermi_velocity_1e5_m_per_s": 5.76, "resistivity_times_mean_free_path_1e-16_ohm_m2": 40.0, "lowest_plasma_frequency_eV": 2.27, "highest_plasma_frequency_eV": 3.25, "resistivity_times_mean_free_path_along_best_axis_1e-16_ohm_m2": 26.9, "resistivity_times_mean_free_path_along_worst_axis_1e-16_ohm_m2": 53.8}, "ground_state": {"method": "r²SCAN", "program": "dft", "energy_above_hull_meV_per_atom": 68, "magnetic_order": "none"}, "notes_on_the_results": {"notes": ["The plasma frequency is 3.25 eV along [101], 2.51 along b and 2.27 at 11° from [10−1], with a root mean square of 2.71. On their own k-mesh, these sums have 0.24 states per eV and atom at the Fermi level.", "The resistivity times λ is 26.9 × 10⁻¹⁶ Ω m² at 2° from [101], 52.0 at 13° from [10−1] and 53.8 along b, with a harmonic mean of 40.0."]}, "run_times": {"this_property": ["r²SCAN single point with band energies, 13 runs (11 atoms, 140 k-points): from 11 s (bands at 72 k-points) to 47 s (bands at 929 k-points) on 16 vCPUs (AMD EPYC), summing to 7.1 min.", "BoltzTraP2, band interpolation and Boltzmann transport, 4 runs (11 atoms): from 4 s (4 bands, 194 irreducible k-points) to 10 s (5 bands, 1,318 irreducible k-points) on 4 vCPUs (AMD EPYC), summing to 24 s.", "BoltzTraP2, band interpolation and Boltzmann transport (11 atoms, 5 bands, 3,718 irreducible k-points): 32 s on 32 vCPUs (AMD EPYC).", "Together these used 2.2 vCPU-hours."]}}